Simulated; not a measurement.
{"formula": "Sr3ZnPdO6", "space_group": "R-3c", "property": "spin–orbit splittings at the band edges", "method": {"name": "r²SCAN with spin–orbit coupling", "program": "dft", "known_error": "In our tests on 11 semiconductors with no atom heavier than tellurium, r²SCAN's split-off energies were typically 5% under the measured ones (in Carrier and Wei, arXiv:cond-mat/0403409), while its gaps are usually too narrow, and its spin splittings have had only one test against measurement (Sakano et al., arXiv:1205.3005)."}, "notes": ["The bands, and so the gap, were made self-consistent with spin–orbit coupling, with no atom moved.", "The crystal has an inversion, which with time reversal keeps every level twofold, so no band's spins are split.", "Coordinates of k are in the reciprocal axes of the conventional cell.", "The remaining notes are on the crystal's structure and ground state.", "The gap of an oxide of Zn, Cd, In or tetravalent Sn in r²SCAN is often half the real one."], "values": {"r²SCAN_gap_without_the_coupling_eV": 2.46, "r²SCAN_gap_with_the_coupling_eV": 2.46, "valence_top_at": "zone-boundary point k = (0.5, 0.5, 0)", "conduction_bottom_at": "Γ", "valence_spin_splitting_meV": 0, "valence_spin_splitting_coefficient_α_eV_Å": 0, "conduction_spin_splitting_meV": 0, "conduction_spin_splitting_coefficient_α_eV_Å": 0}, "structure": {"cell": {"a": 9.607, "c": 11.12}, "sites": [["Sr", "18e", 0.3658, 0, 0.25], ["Zn", "6a", 0, 0, 0.25], ["Pd", "6b", 0, 0, 0], ["O", "36f", 0.0211, 0.1731, 0.3871]], "relaxed_in": "r²SCAN", "starting_structure": "a guess, made by putting other elements into another crystal's structure, and relaxing or resizing it with learned potentials"}, "ground_state": {"method": "r²SCAN", "program": "dft", "energy_above_hull_meV_per_atom": 0, "magnetic_order": "none"}, "notes_on_the_results": {"notes": ["Without the coupling, neither edge is a threefold level that lies clear of the other bands, so no split-off energy is given."]}, "run_times": {"this_property": ["r²SCAN+SOC single point with band energies (22 atoms, 32 k-points, with a search for the band edges over many further k-points): 13 s on 16 vCPUs (AMD EPYC)."]}}